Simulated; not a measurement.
{"film": "amorphous In–Ga–Zn oxide (In:Ga:Zn = 2:1:1)", "defect": "one added O", "series": "Added O atoms in amorphous In–Ga–Zn oxide (In:Ga:Zn = 2:1:1), from site to site", "method": "Plane-wave PAW DFT in our DFT code, at the one k-point (¼, ¼, ¼) and at the film's own fixed lattice. r²SCAN found the structures, with the middle of a smooth cutoff at 330 eV in the searches and then at 540 eV. HSE06, DD-PBE0 and HISS are single points at those structures, at 510 eV. DD-PBE0 has 1/ε∞ = 0.267 of exact exchange, by the film's calculated ε∞, and HISS is a double range-separated hybrid. An even number of electrons was relaxed without spin, and then tested for a lower magnetic state in r²SCAN, but in the hybrids only at a peroxide's saddles with a narrow gap. \"HSE06, relaxed\" is no single point, but has each structure converged again in HSE06. At each charge DFT relaxed starting structures about the site. Where a first round of those gave a form of the wanted sort, with an even number of electrons, a learned potential proposed more. The lowest form of that sort was taken, which needn't be the lowest in the cell. Where hops were searched, it then settled, step by step, into any lower minimum that it reaches with its charge kept, either over less than 0.2 eV or, if that minimum is no hop away, by a way no higher than its lowest hop. The film wasn't annealed about it. At −2 the added O is an oxide ion like the rest, and is taken to be the one that is left over when all O are matched to the perfect film's sites by the least movement. At 0 two O are bonded, as a peroxide. The first starts lay within about 3.5 Å of the chosen O, and were followed wherever they relaxed to. The charge −1, which has one hole within 4.2 Å of the added O, was searched from their forms. A single hole counts as trapped if two atoms have at least 0.45 of its spin in r²SCAN, by Hirshfeld's moments. r²SCAN tends to spread a hole, and to distort the film too little about it. It may find none where a hybrid would, and the hybrids' single points may bind one too weakly. That, or a missed form, would make the correlation energy U too low. So a hole was also relaxed in HSE06 directly, with the metals pushed back from one O near the defect, and the spin set there. It began from r²SCAN's lowest minimum, or from the form with no hole, and r²SCAN's starts may include its result. In \"HSE06, relaxed\", levels and comparisons between sites take the lower of the two forms, unless that hole went over 4.2 Å away. Where it's over 0.1 eV the lower, those comparisons leave out the other methods' values that involve this charge, as a film's means always do. They leave out those values in every method where HSE06's hole didn't stay at the defect, and r²SCAN's lies over 0.2 eV above one that spread or went elsewhere. A formation energy has the Fermi level at the same method's conduction edge, counts O from ½O₂ at rest, and has Kumagai and Oba's correction for a charge's images. A level (q/q′) is the Fermi level at which those charges' lowest forms tie. Unless they say otherwise, levels are counted from the same method's conduction edge in the perfect cell, with its atoms at rest, so a positive one is in the band. The valence edge is that cell's highest filled level, and a level under it means that the holes would rather be in the band. Two charges' forms may lie at different places, and what is calculated from both then includes the energy of that move. The edges are from a 2×2×2 mesh through Γ. Electrons that spread over more than a quarter of the atoms are the band's, and give no value. Atoms' charges and spins, lengths and harmonic wavenumbers are r²SCAN's, the last with all but the defect's own atoms held. A free energy adds the ideal gases, those atoms' modes and an O₂'s spin states, less the chosen O's three modes for each O of the film that those atoms include or replace, and no other change in the film's vibrations or edges. To see whether the glass itself had relaxed, each of r²SCAN's forms was undone and relaxed, which can miss a gain. A form one hop away wasn't, and may include one. It's the end of a hop that was recorded, and others may end lower. In, Ga and Zn count as bonded to O, F or N within 2.65, 2.35 and 2.5 Å, and to Cl within 0.35 more. Two anions are bonded within 2.1 Å, or 2.3 with Cl. A metal's count of O leaves out an added O₂. Its bond to O is broken or made if it passes that length by 0.15 Å on both sides. Coordinates are in Å from the middle of the defect's anions, or from the O that has most of a lone hole, as are a form's distances to the chosen site and to other forms. The film's change leaves out any atom that is added or taken out, with its bonds.", "film's_making": "The film is modelled by 8 cubic, periodic and stoichiometric cells of 171 atoms, with no surface and no hydrogen of their own. A learned potential cooled each from a melt, at 10 K/ps from 1,900 to 700 K, at no pressure. r²SCAN relaxed the cells to zero pressure, though a cube keeps a shear stress of about 1 GPa, and aged them: it put a vacancy (neutral, and +2) or a proton at each O, or a hydride beside each metal atom, relaxed, undid that and relaxed again, and kept any form that was over 0.04 eV lower with no O–O or metal–metal bond. A wider search can still find lower ones. A sputtered or ALD film isn't made so, and its structure may differ.", "known_errors": "At 30 sites of ten such defects in three compositions, r²SCAN's search was repeated with up to twice the starts and other random shakes. Of their 55 forms, 51 kept their energy within 0.05 eV. The other four differed by 0.3 to 0.5 eV (20 to 35% of r²SCAN's mean gap), two each way, so a search can miss a lower form. In cells four times as large, relaxed again in r²SCAN at the lower cutoff and with no new search, 55 formation energies moved by 0.13 eV, and 39 levels by 0.12 (root mean squares; both about 9% of that gap). Those of charged added O, of two holes and of two trapped electrons moved by up to 0.5. At the same structures, 16 r²SCAN levels differed in VASP by 0.04 eV, and 47 formation energies by 0.08 (root mean squares; 3 and 6% of that gap). From each method's conduction edge, 27 two-electron levels of added O, and of N, F or Cl in an O's place, lay on average 0.60 eV higher in r²SCAN than in the RPA with G₀W₀'s edge, and 0.42 higher in HSE06 (20 and 14% of G₀W₀'s gap). DD-PBE0's and HISS's differed from the RPA's by 2 and 4% of it (root mean squares).", "lab_check": "No energy or level of this defect in an amorphous film was compared with a measurement, so those and their trends with composition are unchecked. We found no sound measured energy of a peroxide of In, Ga or Zn. In crystals, the enthalpies of making Li₂O₂, SrO₂ and BaO₂ from their metals' oxides and O₂ were compared with measured ones, at 298 K and with r²SCAN's harmonic modes. HSE06's were too high by 0.29 eV for each added O (a root mean square; 49% of their size), which misses our bar of 0.2 eV, DD-PBE0's by 49%, HISS's by 41% and r²SCAN's by 27%. HSE06's changes between metals were off by 17% of the measured changes, within our bar of 50%. HSE06's gap of amorphous InGaZnO₄ is 21% under measured ones, and DD-PBE0's and HISS's are 8 to 9% over.", "cell": {"atoms": "In36 Ga18 Zn18 O99", "side_Å": 13.07, "film's_density_g/cm³": 6.1}, "site": "cell 1, site 74, an O that was chosen at random, apart from its cell's others", "cell's_gap_eV": {"r²SCAN": 1.39, "HSE06": 2.46, "DD-PBE0": 3.31, "HISS": 3.38, "HSE06, relaxed": 2.52}, "calculated_static_permittivity_in_the_correction": 13.8, "charges": [{"charge": "0", "starting_structures": "42", "it_is": "a peroxide ion", "bonds": ["O–O at 1.518 Å"], "its_anions": [{"atom": "O", "its_metals_(and_how_many_O_each_has)": "Ga at 1.87 Å (4 O), In at 2.22 Å (7 O)", "Bader_charge_e": -0.73}, {"atom": "O", "its_metals_(and_how_many_O_each_has)": "Zn at 2.12 Å (6 O), In at 2.13 Å (5 O), In at 2.50 Å (7 O)", "Bader_charge_e": -0.72}], "from_the_chosen_site_Å": 2.78, "film's_change": {"furthest_move": "O by 0.83 Å", "move_over_0.5_Å": "1 O", "bonds_broken": "2 In–O", "bonds_made": "1 Ga–O"}, "atoms_within_3.5_Å_xyz": "O -0.19 0.65 0.35; O 0.19 -0.65 -0.35; Ga -0.18 1.88 -1.06; In -1.74 -0.67 1.24; In 1.65 -1.35 1.03; Zn 0.19 -1.13 -2.42; O 0.08 -1.30 2.47; O -0.08 1.01 -2.72; O -2.94 -0.05 -0.39; O 2.70 0.34 1.65; O 1.24 3.00 -0.84; O -1.59 -2.83 0.97; O 1.02 -2.92 -1.62", "its_own_atoms'_wavenumbers_cm⁻¹": [805, 559, 495, 299, 221, 194], "formation_energy_eV": {"r²SCAN": 1.08, "HSE06": 1.3, "DD-PBE0": 1.29, "HISS": 1.25, "HSE06, relaxed": 1.28}, "to_add_for_a_free_energy_eV": {"against": "0.2 bar of O₂"}}, {"charge": "−1", "starting_structures": "9, of which 7 spread the hole over many atoms", "its_anions": [{"atom": "O", "its_metals_(and_how_many_O_each_has)": "In at 2.13 Å (6 O), In at 2.16 Å (5 O), In at 2.25 Å (6 O)", "Bader_charge_e": -0.98, "spin": 0.53}], "atoms_with_at_least_0.1_of_the_hole's_spin": [{"atom": "O", "its_metals_(and_how_many_O_each_has)": "In at 2.13 Å (6 O), In at 2.16 Å (5 O), In at 2.25 Å (6 O)", "Bader_charge_e": -0.98, "spin": 0.53, "is_the_defect's_own_atom": true}, {"atom": "O", "its_metals_(and_how_many_O_each_has)": "Zn at 1.89 Å (4 O), In at 2.17 Å (5 O), In at 2.27 Å (6 O)", "Bader_charge_e": -1.08, "spin": 0.39, "from_the_first_Å": 2.27, "is_the_defect's_own_atom": false}], "from_the_chosen_site_Å": 5.07, "film's_change": {"furthest_move": "O by 1.05 Å", "move_over_0.5_Å": "2 O and 1 Zn", "bonds_broken": "1 In–O, 1 Ga–O and 1 Zn–O", "bonds_made": "1 Zn–O"}, "atoms_within_3.5_Å_xyz": "O 0.00 0.00 0.00; In 1.03 0.28 1.84; In -2.02 0.69 0.33; In 1.35 1.12 -1.40; O -0.43 1.89 1.18; O -0.56 1.17 -2.33; O 2.07 -0.94 -1.66; O -2.57 -0.94 -0.94; O 2.75 0.82 0.44; O 1.95 -1.61 1.44; O -0.61 -2.46 -1.66; In -1.13 -0.78 -2.76; O -0.19 -0.82 3.20; Ga -1.96 -2.66 -0.40; Zn 0.46 -2.88 1.76; In 1.35 -2.95 -1.29", "formation_energy_eV": {"r²SCAN": 0.39, "HSE06": 0.61, "DD-PBE0": 0.23, "HISS": 0.11, "HSE06, relaxed": 0.59}, "of_which_the_images'_correction_in_r²SCAN_eV": 0.09, "the_hole_as_it_relaxed_in_HSE06_directly,_with_that_method's_lengths_and_spins": {"its_anions": [{"atom": "O", "its_metals_(and_how_many_O_each_has)": "In at 2.12 Å (6 O), In at 2.16 Å (5 O), In at 2.25 Å (6 O)", "spin": 0.56}], "atoms_with_at_least_0.1_of_the_hole's_spin": [{"atom": "O", "its_metals_(and_how_many_O_each_has)": "In at 2.12 Å (6 O), In at 2.16 Å (5 O), In at 2.25 Å (6 O)", "spin": 0.56, "is_the_defect's_own_atom": true}, {"atom": "O", "its_metals_(and_how_many_O_each_has)": "Zn at 1.90 Å (4 O), In at 2.16 Å (5 O), In at 2.27 Å (6 O)", "spin": 0.4, "from_the_first_Å": 2.22, "is_the_defect's_own_atom": false}], "from_the_chosen_site_Å": 5.0, "from_the_other_charges'_forms_Å": {"0": 6.8, "−2": 2.7}, "film's_change": {"furthest_move": "O by 1.05 Å", "move_over_0.5_Å": "2 O and 1 Zn", "bonds_broken": "1 In–O, 1 Ga–O and 1 Zn–O", "bonds_made": "1 Zn–O"}, "formation_energy_eV": {"HSE06, relaxed": 0.59}}}, {"charge": "−2", "starting_structures": "39", "it_is": "an oxide ion", "its_anions": [{"atom": "O", "its_metals_(and_how_many_O_each_has)": "Zn at 1.93 Å (4 O), Ga at 2.02 Å (5 O), In at 2.29 Å (5 O), In at 2.41 Å (6 O)", "Bader_charge_e": -1.29}], "from_the_chosen_site_Å": 3.51, "film's_change": {"furthest_move": "O by 1.40 Å", "move_over_0.5_Å": "3 O, 1 Zn and 1 Ga", "bonds_broken": "1 Ga–O and 2 Zn–O", "bonds_made": "1 Zn–O"}, "atoms_within_3.5_Å_xyz": "O 0.00 0.00 0.00; Zn -0.19 1.39 -1.33; Ga -0.83 1.27 1.34; In -1.28 -1.37 -1.31; In 1.63 -1.77 0.11; O -1.72 1.93 -0.10; O 0.67 -1.95 -1.71; O 0.82 2.32 1.45; O 2.31 -0.67 1.71; O -2.18 -1.94 0.42; O -1.18 0.08 2.71; Zn 2.41 1.21 1.45; In -1.10 -1.92 2.24; O 0.50 -2.97 1.50", "its_own_atoms'_wavenumbers_cm⁻¹": [506, 426, 317], "formation_energy_eV": {"r²SCAN": -0.6, "HSE06": -0.7, "DD-PBE0": -1.46, "HISS": -1.69, "HSE06, relaxed": -0.74}, "of_which_the_images'_correction_in_r²SCAN_eV": 0.32, "to_add_for_a_free_energy_eV": {"against": "0.2 bar of O₂", "100 °C": 0.38}}], "between_the_charges'_forms_in_r²SCAN_Å": {"0 and −1": 6.9, "0 and −2": 6.0, "−1 and −2": 2.8}, "levels_from_the_conduction_edge_eV": {"(0/−2)": {"r²SCAN": -0.84, "HSE06": -1.0, "DD-PBE0": -1.37, "HISS": -1.47, "HSE06, relaxed": -1.01}, "(0/−1)": {"r²SCAN": -0.69, "HSE06": -0.69, "DD-PBE0": -1.06, "HISS": -1.15, "HSE06, relaxed": -0.7}, "(−1/−2)": {"r²SCAN": -0.99, "HSE06": -1.31, "DD-PBE0": -1.69, "HISS": -1.8, "HSE06, relaxed": -1.33}}, "those_levels_over_the_valence_edge_eV": {"(0/−2)": {"r²SCAN": 0.55, "HSE06": 1.46, "DD-PBE0": 1.94, "HISS": 1.9, "HSE06, relaxed": 1.51}, "(0/−1)": {"r²SCAN": 0.7, "HSE06": 1.77, "DD-PBE0": 2.25, "HISS": 2.23, "HSE06, relaxed": 1.82}, "(−1/−2)": {"r²SCAN": 0.39, "HSE06": 1.15, "DD-PBE0": 1.63, "HISS": 1.58, "HSE06, relaxed": 1.19}}, "correlation_energy_U,_the_second_electron's_level_less_the_first's_eV": {"r²SCAN": -0.3, "HSE06": -0.62, "DD-PBE0": -0.62, "HISS": -0.65, "HSE06, relaxed": -0.63}, "stablest_of_these_charges_at_the_conduction_edge,_before_any_hop": {"r²SCAN": "−2", "HSE06": "−2", "DD-PBE0": "−2", "HISS": "−2", "HSE06, relaxed": "−2"}, "those_methods_agree_on_it": true, "notes": ["At charge −1, the film doesn't go back once the defect is undone, but in r²SCAN stays 0.10 eV over where it began.", "At charge −2, the film doesn't go back once the defect is undone, but in r²SCAN stays 0.10 eV over where it began."], "note_on_the_runs": "A run of rough relaxations has up to four, with the time of all and the steps of the longest.", "run_times": ["rough r²SCAN relaxations of a search, in our DFT code, 34 runs (171 to 172 atoms): 177 to 1,711 s each on 4 vCPUs (AMD EPYC, Intel Xeon).", "relaxations with a learned potential, and not DFT, 2 runs (172 atoms): 6 to 7 s each on one shared H100.", "r²SCAN relaxation and single point, in our DFT code, 5 runs (171 to 172 atoms): 286 to 718 s each on 8 vCPUs (AMD EPYC, Intel Xeon).", "single points in HSE06, DD-PBE0, HISS, with the search for lower states, in our DFT code, 3 runs (172 atoms): 43 to 131 s each on one H100.", "HSE06 relaxation and single point, in our DFT code, 4 runs (172 atoms): 24 to 59 s each on one H100.", "r²SCAN force constants by finite differences, in our DFT code, 3 runs (171 to 172 atoms): 226 to 1,419 s each on 8 vCPUs (AMD EPYC, Intel Xeon).", "the molecule O₂ in each method, in our DFT code (2 atoms): 291 s on 8 vCPUs (AMD EPYC).", "rough r²SCAN relaxations of a search, in our DFT code (171 atoms): 64 s on 8 vCPUs (AMD EPYC).", "r²SCAN relaxation and single point, in our DFT code (171 atoms): 13 s on one H200.", "single points in HSE06, DD-PBE0, HISS, with the search for lower states, in our DFT code (171 atoms): 39 s on one H200.", "HSE06 relaxation and single point, in our DFT code (171 atoms): 28 s on one H200.", "single points in r²SCAN, HSE06, DD-PBE0, HISS, with the search for lower states, in our DFT code (171 atoms): 138 s on one H200.", "single points in HSE06, with the search for lower states, in our DFT code (171 atoms): 36 s on one H200."]}